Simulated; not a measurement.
{"material": "SrSnO₃/LaScO₃ on BaTiO₃(001)", "family": "junctions of perovskite oxides", "design": {"substrate": "BaTiO3", "face": "001", "first": "SrSnO3", "second": "LaScO3"}, "junction": "SrSnO₃/LaScO₃ on BaTiO₃(001)", "structure": "perovskite", "substrate": "BaTiO₃", "face": "(001)", "method": {"program": "dft", "version": "0.2.0 for most permittivities and relaxations of superlattices", "settings": "PAW at 520 eV. Each layer is relaxed in r²SCAN as a strained bulk crystal. Its band edges are those of a dielectric-dependent hybrid, which is PBE0 with its share of exact exchange set once to the inverse of the layer's electronic permittivity in r²SCAN. r²SCAN adds the shifts from a finer k-mesh and from spin–orbit coupling. The potentials at the atoms of an r²SCAN superlattice line up the two layers, whose middles are held while the interfaces relax, and the barriers are the mean of its two interfaces'."}, "check_against_measurements": {"summary": "The barrier for holes was compared with five measured junctions (Schafranek et al., 2011; Treske et al., 2015; Baniecki et al., 2017; Kim et al., 2019; Hoffmann et al., 2026), which are too few for a verdict. Two of the five are photoemission values that their authors think 0.3 and 0.4 eV too small, and two more junctions were left out since laboratories disagree. Its mean error was 0.58 eV in a value, more than the measured values' mean size of 0.34 eV, and 0.43 eV in a change between two junctions, which beats predicting no change (0.73 eV) only through one of the five. Two barriers calculated as 1.1 eV were measured as 0.16 and 0.30 eV, and one calculated as −0.54 eV as 0.15 eV. HSE06, which hadn't been chosen beforehand, did better on the same five, with 0.37 eV in a value and 0.16 eV in a change. The barrier for electrons did worse than predicting no change, with a mean error of 1.2 eV on six junctions, whose values were derived from valence offsets and gaps, or from tunnelling fits that their authors call underestimates (Kim et al., 2017 and 2019; Cho et al., 2021). Alloys and the gaps are unchecked.", "properties": {"barrier for holes": {"bar": "missed, with too few cases, an error in a change of 0.43 eV, against a bar of 0.35 and 0.73 for predicting no change, and an error in a value of 0.58 eV, against a bar of 0.17", "least_change_taken_as_resolved": "0.75 eV"}}, "failed": {"barrier for electrons": "an error in a change of 0.83 eV, against a bar of 0.13 and 0.27 for predicting no change"}}, "warnings": "An alloy is one small ordered cell, the interfaces are undoped, and the atoms don't vibrate. Whether a layer could be grown, or would relax its strain, separate or take another structure, is untested. Each bulk layer keeps a centre of inversion, so a ferroelectric is calculated unpolarised. The superlattice's free planes can polarise. In five junctions with a titanate, barring their moves in the plane changed the r²SCAN line-up by up to 0.05 eV. Relaxed in the DFT code's r²SCAN, eleven alloys' lattice constants lay from 0.1% below to 0.8% above the interpolated ones, so an alloy's strains can be out by that much. Two B cations in equal amounts are in rock-salt order, whose gap may be far from a random alloy's. The layers share an AO plane at one interface and a BO₂ plane at the other, and the barriers are the mean of the two. Those planes leave no charge even where the cations' valences differ, so any electron gas is left out.", "definitions": "The barrier for electrons is the second layer's conduction edge less the first's, and that for holes is the first's valence edge less the second's. Of the four methods, the last is the result, and the only one that the check against measurements speaks of. The substrate only sets the lattice in the plane. Strain is positive under tension, against a lattice that in an alloy is interpolated linearly between calculated ones.", "barriers_from_the_first_layer_into_the_second_eV": {"r²SCAN": {"electrons": 2.004, "holes": -0.341}, "HSE06": {"electrons": 2.526, "holes": -0.455}, "dielectric-dependent hybrid": {"electrons": 2.393, "holes": -0.693}, "that hybrid with spin–orbit coupling": {"electrons": 2.396, "holes": -0.701}}, "calculated_alignment": "staggered (type II)", "layers": [{"material": "SrSnO₃", "is_an_ordered_model_of_an_alloy": false, "strains_along_the_cell_vectors_in_the_plane_percent": [-1.29, -1.29], "principal_strains_in_the_plane_percent": [-1.29, -1.29], "strain_along_the_growth_percent": 1.04, "mean_bonds_A": {"Sn–O": 2.051}, "mean_B_O_B_angles_degrees": {"in the plane": 156.8, "across the plane": 160.4}, "electronic_permittivity_r2scan": 3.94, "share_of_exact_exchange": 0.253, "orbitals_of_the_edges_r2scan": {"valence": {"O 2p": 0.992, "Sr 4p": 0.005}, "conduction": {"O 2s": 0.244, "O 2p": 0.196, "Sn 5s": 0.459, "Sr 4s": 0.008, "Sr 5s": 0.093}}, "gap_eV": {"r²SCAN": 2.814, "HSE06": 3.741, "dielectric-dependent hybrid": 4.498, "that hybrid with spin–orbit coupling": 4.503}, "structure_before_relaxing_A": {"symbols": ["O", "O", "O", "O", "O", "O", "O", "O", "O", "O", "O", "O", "Sn", "Sn", "Sn", "Sn", "Sr", "Sr", "Sr", "Sr"], "cell": [[5.649, 0.0, 0.0], [0.0, 5.649, 0.0], [0.0, 0.0, 8.157452]], "positions": [[1.271025, 1.553475, -0.203925], [4.095525, 1.271025, 0.203925], [1.553475, 4.377975, -0.203925], [4.377975, 4.095525, 0.203925], [0.282466, 0.0, 2.039363], [2.542034, 2.8245, 2.039363], [1.271025, 1.553475, 4.282651], [4.095525, 1.271025, 3.874801], [1.553475, 4.377975, 4.282651], [4.377975, 4.095525, 3.874801], [-0.282466, 0.0, 6.118089], [3.106966, 2.8245, 6.118089], [0.0, 0.0, 0.0], [2.8245, 2.8245, 0.0], [0.0, 0.0, 4.078726], [2.8245, 2.8245, 4.078726], [2.8245, 0.0, 2.039363], [0.0, 2.8245, 2.039363], [2.8245, 0.0, 6.118089], [0.0, 2.8245, 6.118089]]}, "structure_after_relaxing_A": {"symbols": ["O", "O", "O", "O", "O", "O", "O", "O", "O", "O", "O", "O", "Sn", "Sn", "Sn", "Sn", "Sr", "Sr", "Sr", "Sr"], "cell": [[5.649, 0.0, 0.0], [0.0, 5.649, 0.0], [0.0, 0.0, 8.178366]], "positions": [[1.191267, 1.631858, 7.910606], [4.015767, 1.192642, 0.26776], [1.633233, 4.456358, 7.910606], [4.457733, 4.017142, 0.26776], [0.34697, 0.063915, 2.044591], [2.47753, 2.888415, 2.044591], [1.191267, 1.631858, 4.356943], [4.015767, 1.192642, 3.821423], [1.633233, 4.456358, 4.356943], [4.457733, 4.017142, 3.821423], [5.30203, -0.063915, 6.133774], [3.17147, 2.760585, 6.133774], [0.0, -0.0, -0.0], [2.8245, 2.8245, -0.0], [0.0, -0.0, 4.089183], [2.8245, 2.8245, 4.089183], [2.853223, -0.152339, 2.044591], [-0.028723, 2.672161, 2.044591], [2.795777, 0.152339, 6.133774], [0.028723, 2.976839, 6.133774]]}}, {"material": "LaScO₃", "is_an_ordered_model_of_an_alloy": false, "strains_along_the_cell_vectors_in_the_plane_percent": [-1.47, -1.47], "principal_strains_in_the_plane_percent": [-1.47, -1.47], "strain_along_the_growth_percent": 1.14, "mean_bonds_A": {"Sc–O": 2.091}, "mean_B_O_B_angles_degrees": {"in the plane": 148.7, "across the plane": 149.5}, "electronic_permittivity_r2scan": 4.65, "share_of_exact_exchange": 0.215, "orbitals_of_the_edges_r2scan": {"valence": {"O 2p": 0.959, "La 5p": 0.011, "La 5d": 0.019, "La 4f": 0.006}, "conduction": {"O 2p": 0.025, "Sc 3d": 0.631, "La 5d": 0.107, "La 4f": 0.236}}, "gap_eV": {"r²SCAN": 4.477, "HSE06": 5.812, "dielectric-dependent hybrid": 6.199, "that hybrid with spin–orbit coupling": 6.198}, "structure_before_relaxing_A": {"symbols": ["O", "O", "O", "O", "O", "O", "O", "O", "O", "O", "O", "O", "Sc", "Sc", "Sc", "Sc", "La", "La", "La", "La"], "cell": [[5.649, 0.0, 0.0], [0.0, 5.649, 0.0], [0.0, 0.0, 8.179116]], "positions": [[1.271025, 1.553475, -0.204495], [4.095525, 1.271025, 0.204495], [1.553475, 4.377975, -0.204495], [4.377975, 4.095525, 0.204495], [0.282426, 0.0, 2.044779], [2.542074, 2.8245, 2.044779], [1.271025, 1.553475, 4.294053], [4.095525, 1.271025, 3.885063], [1.553475, 4.377975, 4.294053], [4.377975, 4.095525, 3.885063], [-0.282426, 0.0, 6.134337], [3.106926, 2.8245, 6.134337], [0.0, 0.0, 0.0], [2.8245, 2.8245, 0.0], [0.0, 0.0, 4.089558], [2.8245, 2.8245, 4.089558], [2.8245, 0.0, 2.044779], [0.0, 2.8245, 2.044779], [2.8245, 0.0, 6.134337], [0.0, 2.8245, 6.134337]]}, "structure_after_relaxing_A": {"symbols": ["O", "O", "O", "O", "O", "O", "O", "O", "O", "O", "O", "O", "Sc", "Sc", "Sc", "Sc", "La", "La", "La", "La"], "cell": [[5.649, 0.0, 0.0], [0.0, 5.649, 0.0], [0.0, 0.0, 8.199076]], "positions": [[1.157108, 1.671468, 7.773316], [3.981608, 1.153032, 0.42576], [1.667392, 4.495968, 7.773316], [4.491892, 3.977532, 0.42576], [0.536631, 0.153287, 2.049769], [2.287869, 2.977787, 2.049769], [1.157108, 1.671468, 4.525299], [3.981608, 1.153032, 3.673778], [1.667392, 4.495968, 4.525299], [4.491892, 3.977532, 3.673778], [5.112369, -0.153287, 6.149307], [3.361131, 2.671213, 6.149307], [0.0, -0.0, -0.0], [2.8245, 2.8245, -0.0], [0.0, -0.0, 4.099538], [2.8245, 2.8245, 4.099538], [2.884002, -0.21739, 2.049769], [-0.059502, 2.60711, 2.049769], [2.764998, 0.21739, 6.149307], [0.059502, 3.04189, 6.149307]]}}], "superlattice": {"thicknesses_A": {"LaScO₃": 22.5, "SrSnO₃": 26.6}, "atoms_held": [1, 3, 6, 8, 11, 14, 17, 20, 23, 26, 29, 31, 34, 36, 39, 42, 45, 48, 51, 53, 56, 59, 63, 66, 70, 73, 76, 79, 82, 85, 89, 92, 95, 98, 102, 105, 108, 111, 115, 118], "structure_before_relaxing_A": {"symbols": ["O", "O", "O", "O", "O", "O", "O", "O", "O", "O", "O", "O", "O", "O", "O", "O", "O", "O", "O", "O", "O", "O", "O", "O", "O", "O", "O", "O", "O", "O", "O", "O", "O", "Sc", "Sc", "Sc", "Sc", "Sc", "Sc", "Sc", "Sc", "Sc", "Sc", "Sc", "La", "La", "La", "La", "La", "La", "La", "La", "La", "La", "La", "O", "O", "O", "O", "O", "O", "O", "O", "O", "O", "O", "O", "O", "O", "O", "O", "O", "O", "O", "O", "O", "O", "O", "O", "O", "O", "O", "O", "O", "O", "O", "O", "O", "O", "O", "O", "O", "O", "O", "Sn", "Sn", "Sn", "Sn", "Sn", "Sn", "Sn", "Sn", "Sn", "Sn", "Sn", "Sn", "Sn", "Sr", "Sr", "Sr", "Sr", "Sr", "Sr", "Sr", "Sr", "Sr", "Sr", "Sr", "Sr", "Sr"], "cell": [[5.649, 0.0, 0.0], [0.0, 5.649, 0.0], [0.0, 0.0, 49.127149]], "positions": [[1.157108, 1.671468, 48.701388], [1.157108, 1.671468, 7.773316], [1.157108, 1.671468, 15.972392], [3.981608, 1.153032, 8.624836], [3.981608, 1.153032, 16.823912], [1.667392, 4.495968, 48.701388], [1.667392, 4.495968, 7.773316], [1.667392, 4.495968, 15.972392], [4.491892, 3.977532, 8.624836], [4.491892, 3.977532, 16.823912], [0.536631, 0.153287, 2.049769], [0.536631, 0.153287, 10.248845], [0.536631, 0.153287, 18.447921], [2.287869, 2.977787, 2.049769], [2.287869, 2.977787, 10.248845], [2.287869, 2.977787, 18.447921], [1.157108, 1.671468, 4.525299], [1.157108, 1.671468, 12.724375], [1.157108, 1.671468, 20.923451], [3.981608, 1.153032, 3.673778], [3.981608, 1.153032, 11.872854], [3.981608, 1.153032, 20.07193], [1.667392, 4.495968, 4.525299], [1.667392, 4.495968, 12.724375], [1.667392, 4.495968, 20.923451], [4.491892, 3.977532, 3.673778], [4.491892, 3.977532, 11.872854], [4.491892, 3.977532, 20.07193], [5.112369, 5.495713, 6.149307], [5.112369, 5.495713, 14.348383], [3.361131, 2.671213, 6.149307], [3.361131, 2.671213, 14.348383], [3.361131, 2.671213, 22.547459], [-0.0, -0.0, -0.0], [-0.0, -0.0, 8.199076], [-0.0, -0.0, 16.398152], [2.8245, 2.8245, 8.199076], [2.8245, 2.8245, 16.398152], [-0.0, -0.0, 4.099538], [-0.0, -0.0, 12.298614], [-0.0, -0.0, 20.49769], [2.8245, 2.8245, 4.099538], [2.8245, 2.8245, 12.298614], [2.8245, 2.8245, 20.49769], [2.884002, 5.43161, 2.049769], [2.884002, 5.43161, 10.248845], [2.884002, 5.43161, 18.447921], [5.589498, 2.60711, 2.049769], [5.589498, 2.60711, 10.248845], [5.589498, 2.60711, 18.447921], [2.764998, 0.21739, 6.149307], [2.764998, 0.21739, 14.348383], [0.059502, 3.04189, 6.149307], [0.059502, 3.04189, 14.348383], [0.059502, 3.04189, 22.547459], [1.191267, 1.631858, 24.324291], [1.191267, 1.631858, 32.502657], [1.191267, 1.631858, 40.681023], [4.015767, 1.192642, 24.859811], [4.015767, 1.192642, 33.038177], [4.015767, 1.192642, 41.216543], [4.015767, 1.192642, 0.26776], [1.633233, 4.456358, 24.324291], [1.633233, 4.456358, 32.502657], [1.633233, 4.456358, 40.681023], [4.457733, 4.017142, 24.859811], [4.457733, 4.017142, 33.038177], [4.457733, 4.017142, 41.216543], [4.457733, 4.017142, 0.26776], [0.34697, 0.063915, 26.636642], [0.34697, 0.063915, 34.815008], [0.34697, 0.063915, 42.993374], [2.47753, 2.888415, 26.636642], [2.47753, 2.888415, 34.815008], [2.47753, 2.888415, 42.993374], [1.191267, 1.631858, 28.948994], [1.191267, 1.631858, 37.12736], [1.191267, 1.631858, 45.305726], [4.015767, 1.192642, 28.413474], [4.015767, 1.192642, 36.59184], [4.015767, 1.192642, 44.770206], [1.633233, 4.456358, 28.948994], [1.633233, 4.456358, 37.12736], [1.633233, 4.456358, 45.305726], [4.457733, 4.017142, 28.413474], [4.457733, 4.017142, 36.59184], [4.457733, 4.017142, 44.770206], [5.30203, 5.585085, 22.547459], [5.30203, 5.585085, 30.725825], [5.30203, 5.585085, 38.904191], [5.30203, 5.585085, 47.082557], [3.17147, 2.760585, 30.725825], [3.17147, 2.760585, 38.904191], [3.17147, 2.760585, 47.082557], [-0.0, -0.0, 24.592051], [-0.0, -0.0, 32.770417], [-0.0, -0.0, 40.948783], [2.8245, 2.8245, 24.592051], [2.8245, 2.8245, 32.770417], [2.8245, 2.8245, 40.948783], [2.8245, 2.8245, 0.0], [-0.0, -0.0, 28.681234], [-0.0, -0.0, 36.8596], [-0.0, -0.0, 45.037966], [2.8245, 2.8245, 28.681234], [2.8245, 2.8245, 36.8596], [2.8245, 2.8245, 45.037966], [2.853223, 5.496661, 26.636642], [2.853223, 5.496661, 34.815008], [2.853223, 5.496661, 42.993374], [5.620277, 2.672161, 26.636642], [5.620277, 2.672161, 34.815008], [5.620277, 2.672161, 42.993374], [2.795777, 0.152339, 22.547459], [2.795777, 0.152339, 30.725825], [2.795777, 0.152339, 38.904191], [2.795777, 0.152339, 47.082557], [0.028723, 2.976839, 30.725825], [0.028723, 2.976839, 38.904191], [0.028723, 2.976839, 47.082557]]}, "structure_after_relaxing_A": {"symbols": ["O", "O", "O", "O", "O", "O", "O", "O", "O", "O", "O", "O", "O", "O", "O", "O", "O", "O", "O", "O", "O", "O", "O", "O", "O", "O", "O", "O", "O", "O", "O", "O", "O", "Sc", "Sc", "Sc", "Sc", "Sc", "Sc", "Sc", "Sc", "Sc", "Sc", "Sc", "La", "La", "La", "La", "La", "La", "La", "La", "La", "La", "La", "O", "O", "O", "O", "O", "O", "O", "O", "O", "O", "O", "O", "O", "O", "O", "O", "O", "O", "O", "O", "O", "O", "O", "O", "O", "O", "O", "O", "O", "O", "O", "O", "O", "O", "O", "O", "O", "O", "O", "Sn", "Sn", "Sn", "Sn", "Sn", "Sn", "Sn", "Sn", "Sn", "Sn", "Sn", "Sn", "Sn", "Sr", "Sr", "Sr", "Sr", "Sr", "Sr", "Sr", "Sr", "Sr", "Sr", "Sr", "Sr", "Sr"], "cell": [[5.649, 0.0, 0.0], [0.0, 5.649, 0.0], [0.0, 0.0, 49.127149]], "positions": [[1.162063, 1.701006, 48.878726], [1.157108, 1.671468, 7.773316], [1.154144, 1.673439, 15.968393], [3.981608, 1.153032, 8.624836], [3.973834, 1.148319, 16.822505], [1.697544, 4.508986, 48.889604], [1.667392, 4.495968, 7.773316], [1.666318, 4.497934, 15.971935], [4.491892, 3.977532, 8.624836], [4.492793, 3.977493, 16.831864], [0.489348, 0.148883, 2.063521], [0.536631, 0.153287, 10.248845], [0.522463, 0.157774, 18.443476], [2.336468, 2.948037, 2.053516], [2.287869, 2.977787, 10.248845], [2.302948, 2.967598, 18.43966], [1.147549, 1.687459, 4.50889], [1.157108, 1.671468, 12.724375], [1.102312, 1.711191, 20.854689], [3.96698, 1.146875, 3.689901], [3.981608, 1.153032, 11.872854], [3.973292, 1.156, 20.083301], [1.681225, 4.511171, 4.498905], [1.667392, 4.495968, 12.724375], [1.617633, 4.455914, 20.836275], [4.504764, 3.965997, 3.693002], [4.491892, 3.977532, 11.872854], [4.48595, 3.970109, 20.141414], [5.114241, 5.495363, 6.151769], [5.112369, 5.495713, 14.348383], [3.357925, 2.673381, 6.151028], [3.361131, 2.671213, 14.348383], [3.290537, 2.742593, 22.584077], [0.029093, 0.007098, -0.038623], [0.0, 0.0, 8.199076], [-0.005433, 0.003521, 16.398222], [2.8245, 2.8245, 8.199076], [2.825677, 2.824694, 16.398731], [-0.011159, 0.001956, 4.100029], [0.0, 0.0, 12.298614], [0.011856, 0.005593, 20.48699], [2.838458, 2.829544, 4.11614], [2.8245, 2.8245, 12.298614], [2.795859, 2.817834, 20.484363], [2.846771, 5.460564, 2.050019], [2.884002, 5.43161, 10.248845], [2.872918, 5.434984, 18.458656], [5.598537, 2.609811, 2.052827], [5.589498, 2.60711, 10.248845], [5.588478, 2.615825, 18.4669], [2.765141, 0.217013, 6.149982], [2.764998, 0.21739, 14.348383], [0.060601, 3.0434, 6.150386], [0.059502, 3.04189, 14.348383], [0.046856, 3.04326, 22.453989], [1.172244, 1.654844, 24.242914], [1.191267, 1.631858, 32.502657], [1.193443, 1.627171, 40.672684], [4.016398, 1.194506, 24.934095], [4.015767, 1.192642, 33.038177], [4.016985, 1.191089, 41.213918], [4.002094, 1.223991, 0.41614], [1.60672, 4.425776, 24.251852], [1.633233, 4.456358, 32.502657], [1.631531, 4.452671, 40.672208], [4.463036, 4.014207, 24.917772], [4.457733, 4.017142, 33.038177], [4.457963, 4.015316, 41.213021], [4.434918, 4.016772, 0.422886], [0.386917, 0.074036, 26.629623], [0.34697, 0.063915, 34.815008], [0.356153, 0.063348, 42.994643], [2.449881, 2.891014, 26.632838], [2.47753, 2.888415, 34.815008], [2.466889, 2.889646, 42.986706], [1.198206, 1.625471, 28.96066], [1.191267, 1.631858, 37.12736], [1.208694, 1.623704, 45.316277], [4.028031, 1.199061, 28.404785], [4.015767, 1.192642, 36.59184], [4.022916, 1.201688, 44.742133], [1.632057, 4.450131, 28.956245], [1.633233, 4.456358, 37.12736], [1.634242, 4.44486, 45.316869], [4.450991, 4.025999, 28.401502], [4.457733, 4.017142, 36.59184], [4.453238, 4.017963, 44.740318], [5.24818, 5.52726, 22.586056], [5.300803, 5.582555, 30.722852], [5.30203, 5.585085, 38.904191], [5.289928, 5.573946, 47.061622], [3.176065, 2.75991, 30.722896], [3.17147, 2.760585, 38.904191], [3.216508, 2.750041, 47.084873], [-0.014336, 0.005561, 24.593815], [0.0, 0.0, 32.770417], [0.001845, -0.002335, 40.950649], [2.843027, 2.820549, 24.592887], [2.8245, 2.8245, 32.770417], [2.82339, 2.822694, 40.948525], [2.80923, 2.835613, -0.012524], [0.007194, -0.001683, 28.679566], [0.0, 0.0, 36.8596], [-0.004566, -0.001538, 45.042314], [2.823754, 2.820798, 28.679554], [2.8245, 2.8245, 36.8596], [2.833393, 2.823432, 45.029147], [2.866917, 5.477828, 26.655936], [2.853223, 5.496661, 34.815008], [2.8554, 5.492564, 42.990537], [5.615714, 2.661243, 26.651285], [5.620277, 2.672161, 34.815008], [5.619575, 2.665971, 42.98832], [2.775836, 0.177384, 22.479419], [2.79748, 0.15139, 30.732204], [2.795777, 0.152339, 38.904191], [2.794559, 0.161228, 47.067002], [0.030081, 2.976751, 30.731979], [0.028723, 2.976839, 38.904191], [0.051837, 2.992707, 47.063369]]}}, "run_times": ["r²SCAN relaxation of a strained layer in the DFT code, 4 runs (20 atoms): 32 to 90 s each on 16 vCPUs (AMD EPYC, Intel Xeon).", "r²SCAN bands and permittivity of a strained layer in the DFT code, 2 runs (20 atoms): 52 to 65 s each on 16 vCPUs (AMD EPYC).", "r²SCAN, HSE06, dielectric-dependent hybrid and spin–orbit levels of a strained layer in the DFT code, 2 runs (20 atoms): 101 to 180 s each on 16 vCPUs (AMD EPYC).", "r²SCAN relaxation of the superlattice (120 atoms): 142 s on 16 vCPUs (AMD EPYC)."]}